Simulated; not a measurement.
{"formula": "AuSn2Sb", "space_group": "R3m", "property": "relaxed structure and formation energy", "method": {"name": "r²SCAN+rVV10", "program": "dft"}, "notes": ["A learned potential took the relaxation's first steps, and DFT finished it. No distortion of lower symmetry was looked for, except any that an order of spins or orbitals brings, so the crystal may be unstable against one.", "The values with spin–orbit coupling rest on a further run, with no atom moved. All the others leave it out.", "The hull is built from a list of measured and predicted phases of these elements, in the same method. Most of those were relaxed by a learned potential and then loosely by DFT, which in a few left the potential's cell as it was.", "In our tests the cohesive energies of 22 transition metals missed by 0.4 eV per atom on average, and a compound carries its elements' errors in proportion.", "The states at the Fermi level are averaged over about 0.1 eV.", "A label such as Sn1 counts that element's sites, in the structure's order.", "The formation energy is relative to fcc Au, grey Sn and rhombohedral Sb."], "caution": "Some of these results are doubtful; see the notes after them.", "values": {"formation_energy_eV_per_atom": 0.011, "energy_above_hull_meV_per_atom": 99, "cohesive_energy_eV_per_atom": 3.37, "band_gap_eV": 0.0, "states_at_fermi_level_per_eV_per_atom": 0.48, "unenhanced_sommerfeld_coefficient_mJ_per_K2_per_mol_of_atoms": 1.13, "density_g_per_cm3": 8.91, "volume_Å3_per_atom": 25.91, "magnetic_order": "none", "formation_energy_with_spin_orbit_eV_per_atom": 0.012, "band_gap_with_spin_orbit_eV": 0.0, "states_at_fermi_level_with_spin_orbit_per_eV_per_atom": 0.5, "dimensions_of_bonding": 3, "is_polar": true, "nearest_neighbours_Å": {"Au–Sn": 2.81, "Sn–Sb": 3.04}, "neighbours": {"Au": "6 Sn (3 at 2.81 and 3 at 2.87 Å) and 1 Sb at 3.43 Å", "Sn1": "3 Au at 2.81 Å and 3 Sb at 3.13 Å", "Sn2": "3 Au at 2.87 Å and 3 Sb at 3.04 Å", "Sb": "6 Sn (3 at 3.04 and 3 at 3.13 Å) and 1 Au at 3.43 Å"}, "shortest_distances_of_other_pairs_Å": {"Sn–Sn": 3.86}, "lowest_mixture_of_other_formulas": [{"formula": "AuSnSb", "space_group": "Pbca", "share_of_atoms": 0.75, "formation_energy_eV_per_atom": -0.118, "structure_is_by_analogy": true}, {"formula": "Sn", "share_of_atoms": 0.25}], "energy_above_that_mixture_meV_per_atom": 99}, "structure": {"cell": {"a": 4.169, "c": 20.653}, "sites": [["Au", "3a", 0, 0, 0], ["Sn", "3a", 0, 0, 0.4039], ["Sn", "3a", 0, 0, 0.5907], ["Sb", "3a", 0, 0, 0.8339]], "relaxed_in": "r²SCAN+rVV10", "before_relaxation": {"source": "a calculated one from the Alexandria database", "space_group": "R3m", "cell": {"a": 4.226, "c": 20.941}, "sites": [["Au", "3a", 0, 0, 0], ["Sn", "3a", 0, 0, 0.4057], ["Sn", "3a", 0, 0, 0.5909], ["Sb", "3a", 0, 0, 0.8327]]}}, "notes_on_the_results": {"notes": ["Another structure of this formula, one from Alexandria in space group R-3m, lies 59 meV per atom below the crystal. That structure has a formation energy of −0.048 eV per atom and 25.4 Å³ per atom, and is listed with 4 atoms in its primitive cell. On its own mesh of k-points, that structure's gap is zero in r²SCAN+rVV10.", "No lower state came from starting with parallel or opposed spins."], "on_the_method": {"known_error": "On compounds with a large volume per atom in our tests, it missed measured formation enthalpies by 0.06 eV per atom and volumes by 1.7% on average. Its competing phases and elements may have used any of our builds. Put on one zero, their energies agreed within 0.13 meV per atom in nine of ten, but about one magnetic run in fifty ended in another state."}}, "run_times": {"relaxation_and_ground_state": ["The learned potential PET-MAD, first guess at the structure, which DFT may not use (4 atoms): 12 s on 4 vCPUs (AMD EPYC).", "r²SCAN+rVV10 single point, 6 runs: from 7 s (4 atoms, 108 k-points, spin-polarised) to 16 s (8 atoms, 169 k-points, spin-polarised, light settings) on 4 vCPUs, summing to 63 s.", "r²SCAN+rVV10 single point, 2 runs (8 atoms, 196 k-points, spin-polarised, light settings): 13 to 22 s each on 16 vCPUs.", "r²SCAN+rVV10 relaxation (4 atoms, 392 k-points, 6 steps): 18 s on 4 vCPUs (AMD EPYC).", "r²SCAN+rVV10 relaxation (4 atoms, 2,048 k-points, 6 steps): 25 s on 16 vCPUs (AMD EPYC).", "r²SCAN+rVV10 single point with band energies (4 atoms, 500 k-points, bands at 213 k-points): 19 s on 4 vCPUs (Intel Xeon).", "r²SCAN+rVV10 single point with density of states (4 atoms, 1,372 k-points): 26 s on 4 vCPUs (Intel Xeon).", "r²SCAN+rVV10+SOC single point with density of states (4 atoms, 1,372 k-points): 26 s on 16 vCPUs (AMD EPYC).", "Together these used 32 vCPU-minutes."]}}